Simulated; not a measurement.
{"formula": "RhPdCuGe", "space_group": "F-43m", "property": "relaxed structure and formation energy", "method": {"name": "r²SCAN", "program": "dft", "known_error": "On alloys and other crystals with few anions or none in our tests, it missed measured formation enthalpies by 0.05 eV per atom and volumes by 1.5% on average. Its competing phases and elements may have used any of our builds. Put on one zero, their energies agreed within 0.13 meV per atom in nine of ten, but about one magnetic run in fifty ended in another state."}, "notes": ["A learned potential took the relaxation's first steps, and DFT finished it. No distortion of lower symmetry was looked for, except any that an order of spins or orbitals brings, so the crystal may be unstable against one.", "The hull is built from a list of measured and predicted phases of these elements, in the same method. Most of those were relaxed by a learned potential and then loosely by DFT, which in a few left the potential's cell as it was.", "In our tests the cohesive energies of 22 transition metals missed by 0.4 eV per atom on average, and a compound carries its elements' errors in proportion.", "The states at the Fermi level are averaged over about 0.1 eV.", "The formation energy is relative to fcc Rh, fcc Pd (ferromagnetic in r²SCAN, unlike the real metal; the moments lower that metal by about 10 meV per Pd atom), fcc Cu and diamond Ge.", "Our list of phases has no other structure of this formula, so none was compared."], "caution": "Some of these results are doubtful; see the notes after them.", "values": {"formation_energy_eV_per_atom": -0.325, "energy_above_hull_meV_per_atom": 67, "cohesive_energy_eV_per_atom": 4.65, "band_gap_eV": 0.0, "states_at_fermi_level_per_eV_per_atom": 0.6, "unenhanced_sommerfeld_coefficient_mJ_per_K2_per_mol_of_atoms": 1.4, "density_g_per_cm3": 10.67, "volume_Å3_per_atom": 13.44, "magnetic_order": "none", "dimensions_of_bonding": 3, "is_polar": false, "nearest_neighbours_Å": {"Pd–Cu": 2.59, "Rh–Cu": 2.59, "Rh–Ge": 2.59}, "neighbours": {"Rh": "4 Cu at 2.59 Å, 4 Ge at 2.59 Å and 6 Pd at 3.00 Å", "Pd": "4 Cu at 2.59 Å, 4 Ge at 2.59 Å and 6 Rh at 3.00 Å", "Cu": "4 Rh at 2.59 Å, 4 Pd at 2.59 Å and 6 Ge at 3.00 Å", "Ge": "4 Rh at 2.59 Å, 4 Pd at 2.59 Å and 6 Cu at 3.00 Å"}, "lowest_mixture_of_other_formulas": [{"formula": "Rh2CuGe", "space_group": "Fm-3m", "share_of_atoms": 0.5, "formation_energy_eV_per_atom": -0.393, "structure_is_from": "the Materials Project"}, {"formula": "Pd2Ge", "space_group": "P-62m", "share_of_atoms": 0.375, "formation_energy_eV_per_atom": -0.522, "structure_is_from": "the Materials Project"}, {"formula": "Cu", "share_of_atoms": 0.125}], "energy_above_that_mixture_meV_per_atom": 67}, "structure": {"cell": {"a": 5.991}, "sites": [["Rh", "4a", 0, 0, 0], ["Pd", "4b", 0.5, 0.5, 0.5], ["Cu", "4c", 0.25, 0.25, 0.25], ["Ge", "4d", 0.75, 0.75, 0.75]], "relaxed_in": "r²SCAN", "before_relaxation": {"source": "a calculated one from the Alexandria database", "space_group": "F-43m", "cell": {"a": 6.066}, "sites": [["Rh", "4a", 0, 0, 0], ["Pd", "4b", 0.5, 0.5, 0.5], ["Cu", "4c", 0.25, 0.25, 0.25], ["Ge", "4d", 0.75, 0.75, 0.75]]}}, "notes_on_the_results": {"notes": ["In a separate calculation of its elastic constants at 0 K, a strain lowered the structure's energy, so it came out mechanically unstable. These values are for it undistorted.", "No lower state came from starting with parallel or opposed spins. The first, coarse run had moments, which died in the relaxation."]}, "run_times": {"relaxation_and_ground_state": ["The learned potential PET-MAD, first guess at the structure, which DFT may not use (4 atoms): 11 s on 4 vCPUs (AMD EPYC).", "r²SCAN single point, 8 runs: from 5 s (4 atoms, 9×9×9 k-mesh, light settings) to 24 s (8 atoms, 432 k-points, spin-polarised, light settings) on 4 vCPUs (AMD EPYC), summing to 76 s.", "r²SCAN relaxation, 3 runs (4 atoms): from 11 s (9×9×9 k-mesh, spin-polarised, 5 steps) to 14 s (16×16×16 k-mesh, 4 steps) on 4 vCPUs (AMD EPYC), summing to 39 s.", "r²SCAN single point with band energies (4 atoms, 9×9×9 k-mesh, bands at 145 k-points): 9 s on 4 vCPUs (AMD EPYC).", "Together these used 9.0 vCPU-minutes."]}}